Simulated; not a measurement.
{"material": "amorphous Si₀.₉Zr₀.₁O₁.₂₂N₀.₅₂ on GaN", "family": "amorphous insulators on GaN and silicon carbide", "design": {"channel": "GaN", "host": "Si", "guest": "Zr", "share": 0.1, "nitrogen": 0.3}, "what": "one cell of amorphous Si₀.₉Zr₀.₁O₁.₂₂N₀.₅₂", "formula": "Zr4N22O51Si38", "method": "Quenched from the melt with the learned potential PET-MAD, which also gave the vibrations, and relaxed with its cell in r²SCAN (our DFT code). The gap with vibrations is from one snapshot, so its difference from the gap at rest is noisy. A gap is at Γ. It passes over one filled level for every 20 anions, and up to as many empty ones that are spread over fewer than ten atoms. The optical permittivity is from r²SCAN in VASP.", "check_against_measurements": {"summary": "Barriers for holes were compared with 18 photoemission values from three groups, mostly of simple oxides on GaN. A change of insulator within one group's values was 0.63 eV off, against 1.03 eV for predicting no change, but among the metal oxides alone it was hardly better than predicting no change. Barriers for electrons failed the same check (1.6 eV off, no better than no change), and oxynitrides, the interface's own dipole and the other properties are unchecked.", "properties": {"barrier for holes": {"bar": "missed, with an error in a change of 0.63 eV, where 0.5 was allowed and predicting no change gives 1.03", "least_change_taken_as_resolved": "0.65 eV"}}, "failed": {"barrier for electrons": "an error in a change of 1.63 eV, against a bar of 0.50 and 1.60 for predicting no change"}}, "known_limit": "Against 12 measured cases on GaN and SiC, ten of this method's conduction edges were within about 0.8 eV, as often high as low. MgO's was about 3 eV too low, and that of an oxide of Al and Ti 1.5 eV too high. So a change in the barrier for electrons between insulators was no better than predicting none.", "caveats": ["By our own rule, a cell is partly crystallised if its cations' strongest Bragg peak is over half a perfect crystal's. Glassy ones have 0.15 to 0.4 of it, and some lie between.", "The hybrid's gaps of these glasses can miss those of real films by about 2 eV either way. Silica's is 9.9 eV against a measured 8.9 (Afanas'ev and Stesmans, 2000), and MgO's barriers on GaN are 2.3 eV for holes and 0.1 for electrons, against a measured 1.2 and 2.8 (Supardan and colleagues, 2019)."], "quench_ps": 13.8, "partly_crystallised": false, "density_g_cm3": 2.531, "optical_permittivity_zz": 2.667, "gap_ev": {"r2scan": 4.412, "hse06": 5.412, "dielectric_dependent_pbe0": 7.33, "dielectric_dependent_pbe0_with_vibrations": 7.158}, "cations": {"Si": {"anions_around": 3.947, "median_bond_angstrom": 1.646}, "Zr": {"anions_around": 5.75, "median_bond_angstrom": 2.068}}, "largest_force_left_ev_angstrom": 0.021, "structure_from_learned_potential": {"lattice_angstrom": [[11.962, 0.0, 0.0], [0.0, 11.962, 0.0], [0.0, 0.0, 11.962]], "sites_fractional": [["N", 0.1771, 0.9601, 0.7797], ["Si", 0.3991, 0.9049, 0.5203], ["N", 0.9994, 0.0947, 0.8838], ["N", 0.2207, 0.1606, 0.8951], ["Si", 0.1304, 0.0888, 0.8169], ["O", 0.8605, 0.7289, 0.8879], ["Zr", 0.6697, 0.0712, 0.9683], ["Zr", 0.0063, 0.6615, 0.8744], ["Si", 0.5605, 0.8572, 0.9481], ["O", 0.1686, 0.4932, 0.5181], ["O", 0.3973, 0.1761, 0.4156], ["Si", 0.8759, 0.4187, 0.9265], ["O", 0.4109, 0.2626, 0.2083], ["Si", 0.6526, 0.3442, 0.0654], ["O", 0.0415, 0.0359, 0.1125], ["O", 0.9357, 0.4949, 0.5568], ["Si", 0.8929, 0.8459, 0.3444], ["Si", 0.6958, 0.6769, 0.5652], ["N", 0.5925, 0.4659, 0.3899], ["Si", 0.1431, 0.7383, 0.0815], ["N", 0.8832, 0.8991, 0.4826], ["N", 0.632, 0.2653, 0.7303], ["O", 0.3625, 0.8556, 0.1716], ["O", 0.4528, 0.193, 0.6264], ["O", 0.6897, 0.6317, 0.2523], ["Si", 0.008, 0.9687, 0.4654], ["O", 0.7267, 0.065, 0.6124], ["N", 0.1342, 0.1303, 0.6728], ["Si", 0.7062, 0.7662, 0.2224], ["N", 0.0083, 0.1108, 0.4736], ["O", 0.7837, 0.6342, 0.6576], ["Si", 0.9272, 0.4413, 0.2856], ["N", 0.3857, 0.5768, 0.5025], ["O", 0.3399, 0.4639, 0.1974], ["O", 0.5411, 0.415, 0.1013], ["O", 0.4296, 0.6561, 0.2083], ["O", 0.1334, 0.8417, 0.1606], ["Si", 0.7021, 0.5477, 0.3563], ["Si", 0.3383, 0.9439, 0.2717], ["N", 0.3499, 0.3549, 0.0043], ["O", 0.2433, 0.6064, 0.3329], ["Si", 0.4344, 0.6575, 0.6122], ["Si", 0.9155, 0.6648, 0.1688], ["N", 0.4262, 0.6331, 0.7463], ["Si", 0.095, 0.9596, 0.2142], ["Si", 0.0356, 0.1928, 0.5916], ["Zr", 0.6854, 0.2944, 0.3528], ["O", 0.7228, 0.3262, 0.1761], ["O", 0.7016, 0.8688, 0.9614], ["O", 0.963, 0.3083, 0.2819], ["N", 0.8047, 0.7407, 0.1137], ["Si", 0.6833, 0.2828, 0.863], ["O", 0.6244, 0.261, 0.5052], ["O", 0.149, 0.7731, 0.9485], ["Si", 0.8211, 0.8095, 0.9892], ["Si", 0.0441, 0.4474, 0.4904], ["O", 0.5398, 0.8305, 0.8183], ["O", 0.0231, 0.4932, 0.3638], ["O", 0.589, 0.173, 0.2959], ["O", 0.7498, 0.632, 0.451], ["Si", 0.4133, 0.3732, 0.1284], ["Si", 0.9144, 0.6022, 0.6335], ["O", 0.95, 0.5183, 0.9623], ["Si", 0.4658, 0.771, 0.1478], ["Si", 0.196, 0.827, 0.8247], ["N", 0.6128, 0.2349, 0.9797], ["N", 0.1017, 0.9093, 0.5615], ["N", 0.0067, 0.935, 0.3221], ["O", 0.0179, 0.6823, 0.0763], ["O", 0.8015, 0.4495, 0.3443], ["O", 0.4955, 0.7584, 0.0161], ["Zr", 0.7211, 0.9436, 0.4916], ["O", 0.3286, 0.8196, 0.8395], ["Si", 0.6901, 0.1254, 0.7266], ["Si", 0.3106, 0.5928, 0.2166], ["N", 0.7387, 0.396, 0.9405], ["O", 0.2315, 0.6449, 0.1169], ["O", 0.5064, 0.9987, 0.5046], ["O", 0.9373, 0.7235, 0.2904], ["O", 0.425, 0.0429, 0.2477], ["Si", 0.5523, 0.2871, 0.6143], ["N", 0.0314, 0.3071, 0.5012], ["Si", 0.9489, 0.0315, 0.0098], ["Si", 0.2472, 0.594, 0.4687], ["O", 0.5333, 0.9772, 0.0024], ["Si", 0.4164, 0.1065, 0.5309], ["N", 0.7553, 0.86, 0.3161], ["Si", 0.0995, 0.7664, 0.6039], ["O", 0.2146, 0.0022, 0.2637], ["O", 0.572, 0.6129, 0.5677], ["N", 0.1154, 0.7436, 0.7448], ["O", 0.9255, 0.8982, 0.989], ["Si", 0.4555, 0.1658, 0.2914], ["O", 0.197, 0.7067, 0.5266], ["O", 0.9635, 0.5634, 0.7522], ["Si", 0.1882, 0.9997, 0.6373], ["O", 0.8219, 0.2112, 0.4014], ["O", 0.9381, 0.2123, 0.6868], ["O", 0.9803, 0.7062, 0.576], ["N", 0.3149, 0.0124, 0.5721], ["Si", 0.2907, 0.2539, 0.9487], ["O", 0.8265, 0.0785, 0.0409], ["N", 0.4211, 0.801, 0.6113], ["Si", 0.4301, 0.7707, 0.7644], ["O", 0.62, 0.0447, 0.8083], ["O", 0.5828, 0.8145, 0.1978], ["Si", 0.9554, 0.2309, 0.4014], ["O", 0.913, 0.528, 0.1821], ["O", 0.3603, 0.8779, 0.3907], ["N", 0.7805, 0.1729, 0.8348], ["Si", 0.5087, 0.5, 0.4964], ["O", 0.4971, 0.4088, 0.5959], ["O", 0.6702, 0.8079, 0.5664], ["Si", 0.9184, 0.1946, 0.8198], ["O", 0.9465, 0.3179, 0.8766]]}, "structure_after_r2scan": {"lattice_angstrom": [[11.912, 0.009, 0.365], [0.009, 12.027, 0.429], [0.365, 0.429, 11.733]], "sites_fractional": [["N", 0.1645, 0.9574, 0.7776], ["Si", 0.3993, 0.8991, 0.5149], ["N", 0.0062, 0.1092, 0.8813], ["N", 0.2381, 0.1564, 0.8705], ["Si", 0.1366, 0.0922, 0.8081], ["O", 0.8766, 0.7253, 0.9017], ["Zr", 0.6716, 0.0811, 0.9823], ["Zr", 0.0171, 0.6493, 0.8963], ["Si", 0.5728, 0.8671, 0.9371], ["O", 0.1555, 0.4885, 0.5281], ["O", 0.4054, 0.1739, 0.4149], ["Si", 0.8916, 0.4393, 0.8857], ["O", 0.4257, 0.2726, 0.2063], ["Si", 0.658, 0.3619, 0.0464], ["O", 0.0465, 0.0357, 0.1038], ["O", 0.9305, 0.4865, 0.5793], ["Si", 0.8878, 0.8507, 0.3528], ["Si", 0.6854, 0.6632, 0.5762], ["N", 0.581, 0.468, 0.3937], ["Si", 0.1449, 0.7402, 0.0876], ["N", 0.8778, 0.8995, 0.4909], ["N", 0.6369, 0.2628, 0.7234], ["O", 0.3678, 0.8616, 0.165], ["O", 0.4565, 0.1722, 0.633], ["O", 0.6903, 0.6429, 0.2651], ["Si", 0.0038, 0.9692, 0.4644], ["O", 0.7251, 0.0602, 0.6175], ["N", 0.1381, 0.1296, 0.6576], ["Si", 0.7037, 0.7787, 0.2337], ["N", 0.0118, 0.1118, 0.4619], ["O", 0.7667, 0.6187, 0.6741], ["Si", 0.9225, 0.4505, 0.2881], ["N", 0.374, 0.5717, 0.5247], ["O", 0.3415, 0.4664, 0.1798], ["O", 0.5395, 0.4297, 0.0692], ["O", 0.4322, 0.6585, 0.2099], ["O", 0.1351, 0.8427, 0.1608], ["Si", 0.696, 0.5462, 0.3659], ["Si", 0.3423, 0.948, 0.2627], ["N", 0.3457, 0.34, 0.0004], ["O", 0.2509, 0.5903, 0.3396], ["Si", 0.4265, 0.6494, 0.6283], ["Si", 0.9087, 0.678, 0.1807], ["N", 0.4275, 0.636, 0.7682], ["Si", 0.0982, 0.9603, 0.2096], ["Si", 0.037, 0.1882, 0.5783], ["Zr", 0.6851, 0.2929, 0.341], ["O", 0.7162, 0.3494, 0.1657], ["O", 0.7134, 0.8714, 0.9418], ["O", 0.9667, 0.3235, 0.2732], ["N", 0.8072, 0.7614, 0.122], ["Si", 0.6911, 0.2899, 0.8531], ["O", 0.6176, 0.2558, 0.4977], ["O", 0.1499, 0.7691, 0.9501], ["Si", 0.8293, 0.8188, 0.9857], ["Si", 0.0339, 0.4466, 0.4944], ["O", 0.5419, 0.8416, 0.8091], ["O", 0.0098, 0.5039, 0.3687], ["O", 0.5986, 0.1676, 0.2865], ["O", 0.747, 0.6173, 0.4641], ["Si", 0.4164, 0.377, 0.1114], ["Si", 0.8991, 0.5907, 0.6523], ["O", 0.9688, 0.498, 0.9726], ["Si", 0.4727, 0.7765, 0.147], ["Si", 0.1961, 0.8256, 0.8218], ["N", 0.619, 0.2448, 0.9804], ["N", 0.0959, 0.9063, 0.5618], ["N", 0.0051, 0.9365, 0.3217], ["O", 0.0191, 0.6849, 0.0864], ["O", 0.7941, 0.4457, 0.3525], ["O", 0.513, 0.7619, 0.0151], ["Zr", 0.7126, 0.9391, 0.5036], ["O", 0.3289, 0.8301, 0.835], ["Si", 0.6962, 0.1258, 0.7306], ["Si", 0.3164, 0.5894, 0.2155], ["N", 0.7506, 0.4045, 0.9155], ["O", 0.2342, 0.6486, 0.1223], ["O", 0.5111, 0.9911, 0.5014], ["O", 0.9313, 0.7293, 0.3017], ["O", 0.4267, 0.0515, 0.2382], ["Si", 0.5486, 0.2752, 0.6153], ["N", 0.0257, 0.3075, 0.4893], ["Si", 0.9523, 0.0357, 0.0065], ["Si", 0.2415, 0.5886, 0.4779], ["O", 0.5422, 0.9729, 0.0113], ["Si", 0.4211, 0.0981, 0.5327], ["N", 0.7498, 0.8651, 0.3283], ["Si", 0.0942, 0.7617, 0.6094], ["O", 0.2167, 0.0021, 0.254], ["O", 0.5611, 0.5992, 0.5789], ["N", 0.1233, 0.7349, 0.7494], ["O", 0.9341, 0.9065, 0.9757], ["Si", 0.4642, 0.1669, 0.2854], ["O", 0.1853, 0.7029, 0.5213], ["O", 0.93, 0.545, 0.7819], ["Si", 0.1818, 0.9954, 0.6306], ["O", 0.8219, 0.2088, 0.3896], ["O", 0.9336, 0.1984, 0.6733], ["O", 0.9719, 0.6985, 0.6035], ["N", 0.3148, 0.0033, 0.5677], ["Si", 0.2931, 0.243, 0.9414], ["O", 0.8281, 0.0743, 0.0495], ["N", 0.4186, 0.7925, 0.6102], ["Si", 0.4343, 0.7741, 0.7676], ["O", 0.6224, 0.0489, 0.8239], ["O", 0.58, 0.8221, 0.2067], ["Si", 0.9545, 0.234, 0.3919], ["O", 0.8996, 0.5436, 0.1879], ["O", 0.3641, 0.8786, 0.3855], ["N", 0.7838, 0.1753, 0.8351], ["Si", 0.4968, 0.4938, 0.5066], ["O", 0.4809, 0.3917, 0.6036], ["O", 0.6626, 0.7938, 0.5755], ["Si", 0.9222, 0.2026, 0.8105], ["O", 0.9523, 0.3296, 0.8387]]}, "run_times": ["r²SCAN and HSE06 on the channel's crystal in our DFT code (4 atoms): 11 s on 16 vCPUs (Intel Xeon).", "melt, quench and vibrations of the glass with PET-MAD, 6 runs (115 atoms): 2,120 to 2,953 s each on 4 vCPUs (AMD EPYC).", "r²SCAN relaxation of the glass in our DFT code, 5 runs (115 atoms): 186 to 619 s each on 16 vCPUs (Intel Xeon).", "levels of the glass in our DFT code, once with HSE06 and twice with dielectric-dependent PBE0, 5 runs (115 atoms): 243 to 343 s each on 16 vCPUs (Intel Xeon).", "r²SCAN relaxation of the glass in our DFT code, with no result: 742 s on 16 vCPUs (Intel Xeon).", "melt and quench of the insulator on the channel with PET-MAD, 10 runs (302 atoms): 1,487 to 3,063 s each on 16 vCPUs (AMD EPYC).", "r²SCAN relaxation of the stack in our DFT code, 10 runs (392 atoms): 412 to 1,457 s each on 16 vCPUs (Intel Xeon)."]}